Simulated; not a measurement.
{"formula": "BaSrPtAg", "space_group": "Amm2", "property": "plasma frequency and Fermi velocity", "method": {"name": "r²SCAN", "program": "The DFT code and BoltzTraP2 26.3.1", "known_error": "In our tests on 28 metals, its plasma frequencies missed the measured ones by 13% in the median and were mostly too high, most of all in the magnets Fe and FeSn, at 1.7 and 2.6 times the measured."}, "notes": ["BoltzTraP2 interpolated the bands from 268 irreducible k-points. The sums over the Fermi surface are at 300 K, without spin–orbit coupling. The plasma frequency is Drude's, unscreened. All electrons are taken to have one mean free path λ, which isn't calculated. Correlations that make electrons heavier are left out."], "structure": {"cell": {"a": 4.707, "b": 4.418, "c": 11.714}, "sites": [["Ba", "2a", 0, 0, 0], ["Sr", "2b", 0.5, 0, 0.2794], ["Pt", "2a", 0, 0, 0.719], ["Ag", "2b", 0.5, 0, 0.5795]], "relaxed_in": "r²SCAN", "starting_structure": "a calculated one from the Alexandria database"}, "values": {"plasma_frequency_eV": 3.61, "rms_fermi_velocity_1e5_m_per_s": 5.96, "resistivity_times_mean_free_path_1e-16_ohm_m2": 23.4, "lowest_plasma_frequency_eV": 3.15, "highest_plasma_frequency_eV": 4.17, "resistivity_times_mean_free_path_along_best_axis_1e-16_ohm_m2": 19.5, "resistivity_times_mean_free_path_along_worst_axis_1e-16_ohm_m2": 27.5}, "ground_state": {"method": "r²SCAN", "program": "dft", "energy_above_hull_meV_per_atom": 42, "magnetic_order": "none"}, "notes_on_the_results": {"notes": ["The plasma frequency is 4.17 eV along a, 3.45 along b and 3.15 along c, with a root mean square of 3.61. On their own k-mesh, these sums have 0.43 states per eV and atom at the Fermi level.", "The resistivity times λ is 19.5 × 10⁻¹⁶ Ω m² along a, 24.6 along b and 27.5 along c, with a harmonic mean of 23.4."]}, "run_times": {"this_property": ["r²SCAN single point with band energies, 3 runs (4 atoms, 420 k-points): from 18 s (bands at 116 k-points) to 43 s (bands at 320 k-points) on 4 vCPUs (AMD EPYC), summing to 80 s.", "BoltzTraP2, band interpolation and Boltzmann transport, 2 runs (4 atoms, 2 bands): 4 s (116 irreducible k-points) and 4 s (268 irreducible k-points) on 4 vCPUs (AMD EPYC).", "Together these used 5.9 vCPU-minutes."]}}